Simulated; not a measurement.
{"formula": "LiFeAlF6", "space_group": "P4_2nm", "property": "relaxed structure and formation energy", "method": {"name": "r²SCAN+U (U = 2.5 eV on Fe)", "program": "dft", "known_error": "On oxides and halides with a U in our tests, it missed measured formation enthalpies by 0.03 eV per atom and volumes by 1% on average. Its competing phases and elements may have used any of our builds. Put on one zero, their energies agreed within 0.13 meV per atom in nine of ten, but about one magnetic run in fifty ended in another state."}, "notes": ["A learned potential took the relaxation's first steps, and DFT finished it. No distortion of lower symmetry was looked for, except any that an order of spins or orbitals brings, so the crystal may be unstable against one.", "The hull is built from a list of measured and predicted phases of these elements, in the same method. Most of those were relaxed by a learned potential and then loosely by DFT, which in a few left the potential's cell as it was.", "The energies of the metals with a U, and of O₂, F₂ and Cl₂, each have a shift that is fitted to measured formation enthalpies.", "In our tests on fluorides of Cr and Co, the method favoured the metal's higher valence by about 0.2 eV per metal atom, which bears on the energy above the hull.", "A label such as F1 counts that element's sites, in the structure's order.", "The formation energy is relative to bcc Li, Fe's fitted energy, fcc Al and F₂'s fitted energy.", "Our list of phases has no other structure of this formula, so none was compared.", "In our tests on five chlorides and bromides, the gap in r²SCAN with a U was up to 1.5 eV too narrow. We have tested no fluoride, whose gap may be several eV too narrow.", "r²SCAN+U can choose the wrong magnetic order, or give one to a crystal that really has none."], "caution": "Some of these results are doubtful; see the notes after them.", "values": {"formation_energy_eV_per_atom": -3.289, "energy_above_hull_meV_per_atom": 0, "band_gap_eV": 3.63, "gap_is_direct": true, "least_direct_gap_eV": 3.63, "density_g_per_cm3": 3.58, "volume_Å3_per_atom": 10.5, "magnetic_order": "ferromagnetic", "kind_of_order_is_decided_in_this_method": false, "net_moment_μB_per_formula_unit": 4.0, "dimensions_of_bonding": 3, "is_polar": true, "nearest_neighbours_Å": {"Al–F": 1.8, "Li–F": 1.99, "Fe–F": 2.02}, "neighbours": {"Li": "6 F (2 at 1.99, 2 at 2.03 and 2 at 2.08 Å) [LiF₆ octahedron, angles 71 to 99°]", "Fe": "6 F (2 at 2.02, 2 at 2.09 and 2 at 2.10 Å) [FeF₆ octahedron, angles 73 to 101°]", "Al": "6 F (2 at 1.80, 2 at 1.81 and 2 at 1.83 Å) [AlF₆ octahedron, angles 83 to 95°]", "F1": "1 Al at 1.83 Å, 1 Fe at 2.02 Å and 1 Li at 2.08 Å", "F2": "1 Al at 1.81 Å, 1 Li at 1.99 Å and 1 Fe at 2.10 Å", "F3": "1 Al at 1.80 Å, 1 Li at 2.03 Å and 1 Fe at 2.09 Å"}, "shortest_distances_of_other_pairs_Å": {"Li–Fe": 2.96, "Fe–Al": 3.02, "Li–Al": 3.06}, "lowest_mixture_of_other_formulas": [{"formula": "Li3AlF6", "space_group": "C2/c", "share_of_atoms": 0.37, "formation_energy_eV_per_atom": -3.488, "structure_is_from": "the Materials Project"}, {"formula": "FeF2", "space_group": "P4_2/mnm", "share_of_atoms": 0.333, "formation_energy_eV_per_atom": -2.537, "structure_is_from": "the Materials Project"}, {"formula": "AlF3", "space_group": "R-3c", "share_of_atoms": 0.296, "formation_energy_eV_per_atom": -3.886, "structure_is_from": "the Materials Project"}], "energy_above_that_mixture_meV_per_atom": 0}, "structure": {"cell": {"a": 4.573, "c": 9.033}, "sites": [["Li", "2a", 0, 0, 0], ["Fe", "2a", 0, 0, 0.3276], ["Al", "2a", 0, 0, 0.6616], ["F", "4c", 0.1881, 0.1881, 0.8126], ["F", "4c", 0.1924, 0.1924, 0.5154], ["F", "4c", 0.2212, 0.2212, 0.1588]], "relaxed_in": "r²SCAN+U (U = 2.5 eV on Fe)", "before_relaxation": {"source": "a calculated one from the Alexandria database", "space_group": "P4_2nm", "cell": {"a": 4.652, "c": 9.146}, "sites": [["Li", "2a", 0, 0, 0], ["Fe", "2a", 0, 0, 0.328], ["Al", "2a", 0, 0, 0.6628], ["F", "4c", 0.188, 0.188, 0.8129], ["F", "4c", 0.1904, 0.1904, 0.5159], ["F", "4c", 0.222, 0.222, 0.1611]]}}, "notes_on_the_results": {"notes": ["Another state ties with parallel spins, which are shown by convention.", "The lowest orders that were compared lie within 1 meV per magnetic atom of each other, so in this method the crystal would order only below about 10 K, if at all, unless other pairs of spins couple more strongly.", "Through its 6 F, Li shares edges with 1 Fe and 1 Al, and corners with 4 Fe and 4 Al. Through its 6 F, Fe shares edges with 1 Li and 1 Al, and corners with 4 Li and 4 Al. Through its 6 F, Al shares edges with 1 Li and 1 Fe, and corners with 4 Li and 4 Fe.", "The magnetic order is undecided, since the lowest states are too close to rank with confidence.", "Occupations of the d shells' natural orbitals, out of 1 for each spin, with U = 2.5 eV on Fe: Fe, majority 1.00 × 5 and minority 0.99, 0.09, 0.06, 0.03, 0.02.", "The electrons with a U may settle in several states, and this is the lowest that a search found in this cell.", "The band gap is direct, at a point near k = (0.35, 0.35, 0.5). Both edges of the gap belong to the minority spin. The valence bands are as high at A, to within 0.01 eV. The conduction bands are as low at a point near k = (0.3, 0.3, 0.47), to within 0.01 eV. Here k is in the reciprocal axes of the conventional cell."]}, "run_times": {"relaxation_and_ground_state": ["The learned potential PET-OMat, first guess at the structure, which DFT may not use (18 atoms): 5 s on 4 vCPUs (AMD EPYC).", "r²SCAN+U single point, 12 runs: from 15 s (18 atoms, 75 k-points, light settings) to 69 s (18 atoms, 192 k-points, spin-polarised) on 4 vCPUs (Intel Xeon), summing to 5.8 min.", "r²SCAN+U single point, 5 runs (spin-polarised): from 14 s (36 atoms, 32 k-points, light settings) to 61 s (36 atoms, 96 k-points) on 16 vCPUs (Intel Xeon), summing to 2.4 min.", "r²SCAN+U search for the lowest filling of the orbitals, 2 runs (18 atoms, 18 k-points, spin-polarised, light settings): 21 to 93 s each on 4 vCPUs (Intel Xeon).", "r²SCAN+U relaxation (18 atoms, 75 k-points, spin-polarised, 6 steps): 11 s on 16 vCPUs (Intel Xeon).", "r²SCAN+U single point with band energies, 2 runs (18 atoms, 192 k-points, spin-polarised): 14 s (bands at 25 k-points) and 18 s (bands at 60 k-points) on 16 vCPUs (Intel Xeon).", "Together these used 81 vCPU-minutes."]}}